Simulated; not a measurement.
{"formula": "TlGaOSe", "space_group": "Pca2_1", "property": "orbital make-up of the electronic states", "method": {"name": "r²SCAN+rVV10, with Löwdin's projections of the states", "program": "our DFT code", "known_error": "In our tests on 61 crystals, our DFT code and VASP agreed within 0.05 eV on a centre and 1 point on a share nine times in ten, but another choice of orbitals often changes a share by 10 to 60% of itself, and typically moves a centre by 0.1 eV, or by 0.3 for an early metal's d and 0.7 for a metal's p."}, "notes": ["Our DFT code projects the states on free atoms' orbitals, made orthogonal by Löwdin's method, and our own script averages over energy, so counts and shares are approximate.", "A shell's centre is the mean energy of the middle 80% of its filled states, over all its element's atoms, and its marks are the means around their 10% and 90% points. Its count includes its share of the bonds, so a formally empty shell has one too.", "What a shell has below the lowest energy that is counted, as in the 2s bands of N, O and F, is left out, so its count can be short.", "Energies are from the valence-band top, and states are counted down to −12 eV, or −17 for Tl 6s and Ga 4s. A shell may have gaps between its marks, so its centre is a mean and needn't be a level. Weight in a distant band can pull a mark far out, and the centre too.", "The shares of the highest filled and the lowest empty state are means over any states that are degenerate with them. Those within 0.3 eV can differ, since a flatter band nearby can outweigh that state.", "The rest of the states lies in shells that aren't named, such as most elements' outer s, or in no orbital, as between the atoms.", "These states are calculated without spin–orbit coupling, which would split Se 4p and Tl 6p.", "The remaining notes are on the crystal's structure and ground state.", "The gap in r²SCAN+rVV10 is typically 20 to 30% too narrow, by our tests.", "With spin–orbit coupling a gap in r²SCAN+rVV10 is usually too narrow, so it needn't be nearer the real one than the gap without."], "structure": {"cell": {"a": 5.715, "b": 11.6, "c": 5.301}, "sites": [["Tl", "4a", 0.0126, 0.1155, 0], ["Ga", "4a", 0.0875, 0.428, 0.4348], ["O", "4a", 0.1325, 0.4752, 0.097], ["Se", "4a", 0.0025, 0.7637, 0.9955]], "relaxed_in": "r²SCAN+rVV10", "starting_structure": "a calculated one from the Open Quantum Materials Database"}, "values": {"filled_shells": {"Tl 6s": {"electrons_per_atom": 1.8, "centre_eV": -4.63, "lower_mark_eV": -6.5, "upper_mark_eV": -1.0}, "Tl 6p": {"electrons_per_atom": 1.0, "centre_eV": -2.71, "lower_mark_eV": -6.4, "upper_mark_eV": -0.9}, "Ga 4s": {"electrons_per_atom": 0.7, "centre_eV": -7.58, "lower_mark_eV": -12.0, "upper_mark_eV": -3.1}, "Ga 4p": {"electrons_per_atom": 0.9, "centre_eV": -4.88, "lower_mark_eV": -7.5, "upper_mark_eV": -2.0}, "O 2p": {"electrons_per_atom": 4.9, "centre_eV": -5.12, "lower_mark_eV": -8.0, "upper_mark_eV": -3.1}, "Se 4p": {"electrons_per_atom": 4.5, "centre_eV": -2.15, "lower_mark_eV": -5.4, "upper_mark_eV": -0.6}}, "shares_within_0.3_eV_of_the_valence_band_top_percent": {"Se 4p": 61, "Tl 6s": 24, "Tl 6p": 6, "Ga 4p": 3, "O 2p": 2, "Ga 4s": 2, "the rest": 2}, "shares_within_0.3_eV_of_the_conduction_band_bottom_percent": {"Tl 6p": 73, "Se 4p": 8, "Tl 6s": 7, "Ga 4p": 3, "Ga 4s": 2, "O 2p": 1, "the rest": 6}, "shares_of_the_highest_filled_state_percent": {"Se 4p": 58, "Tl 6s": 27, "Tl 6p": 6, "Ga 4p": 3, "O 2p": 2, "Ga 4s": 2, "the rest": 2}, "shares_of_the_lowest_empty_state_percent": {"Tl 6p": 78, "Tl 6s": 7, "Se 4p": 5, "Ga 4p": 3, "Ga 4s": 2, "O 2p": 1, "the rest": 5}}, "ground_state": {"method": "r²SCAN+rVV10", "program": "our DFT code", "energy_above_hull_meV_per_atom": 59, "magnetic_order": "none"}, "notes_on_the_results": {"notes": ["The remaining notes are on the crystal's structure and ground state.", "The crystal's relaxation began in space group P2_1 with 16 atoms in the primitive cell, and ended within 0.03 Å of the higher symmetry of space group Pca2_1."]}, "run_times": {"this_property": ["Our DFT code, r²SCAN+rVV10 single point with density of states (16 atoms, 75 k-points, 550-point k-mesh for the density of states): 2.3 min on 16 vCPUs (Intel Xeon)."]}}